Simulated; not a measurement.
{"formula": "YPt4ZnAl2", "space_group": "R-3m", "property": "Bader charges", "method": {"name": "r²SCAN, with Bader's analysis of the density", "program": "our DFT code", "known_error": "In our tests on over 100 crystals, our DFT code's and VASP's mean charges of an element differed by 0.01 e in the median, and by about 0.3 e at most, in perchlorates, where our DFT code's match a calculation with all the electrons."}, "notes": ["Sites are numbered by element in the order of the structure's list, and are given only where an element's atoms differ by 0.05 e or more.", "A Bader charge is not an oxidation state: in a salt it's usually smaller, and in an alloy it also counts how the atoms share the space.", "Our own script averages the atoms' charges, and gives any maximum of the density on a bond between two like atoms of a non-metal or metalloid to those atoms.", "Electrons between the atoms, as in an electride, count as an atom's unless the density has a maximum there.", "The values leave out spin–orbit coupling."], "values": {"mean_charges_e": {"Y": 1.88, "Pt": -1.67, "Zn": 0.67, "Al": 2.07}, "charges_of_unlike_sites_e": {"Pt1": -1.24, "Pt2": -2.1}, "mean_basin_volumes_Å3": {"Y": 15.0, "Pt": 24.5, "Zn": 9.4, "Al": 5.9}}, "structure": {"cell": {"a": 4.243, "c": 25.79}, "sites": [["Y", "3a", 0, 0, 0], ["Pt", "6c", 0, 0, 0.1333], ["Pt", "6c", 0, 0, 0.4022], ["Zn", "3b", 0, 0, 0.5], ["Al", "6c", 0, 0, 0.2404]], "relaxed_in": "r²SCAN", "starting_structure": "a calculated one from the Alexandria database"}, "ground_state": {"method": "r²SCAN", "program": "our DFT code", "energy_above_hull_meV_per_atom": 67, "magnetic_order": "none"}, "run_times": {"this_property": ["Our DFT code, r²SCAN single point with Bader charges (8 atoms, 722 k-points): 22 s on 4 vCPUs (AMD EPYC)."]}}